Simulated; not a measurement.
{"formula": "Ba3Au", "space_group": "Pnma", "property": "relaxed structure and formation energy", "method": {"name": "r²SCAN", "program": "dft", "known_error": "On alloys and other crystals with few anions or none in our tests, it missed measured formation enthalpies by 0.05 eV per atom and volumes by 1.5% on average. Its competing phases and elements may have used any of our builds. Put on one zero, their energies agreed within 0.13 meV per atom in nine of ten, but about one magnetic run in fifty ended in another state."}, "notes": ["A learned potential took the relaxation's first steps, and DFT finished it. No distortion of lower symmetry was looked for, except any that an order of spins or orbitals brings, so the crystal may be unstable against one.", "The values with spin–orbit coupling rest on a further run, with no atom moved and the spins started along c. All the others leave it out.", "The hull is built from a list of measured and predicted phases of these elements, in the same method. Most of those were relaxed by a learned potential and then loosely by DFT, which in a few left the potential's cell as it was.", "In our tests the cohesive energies of 22 transition metals missed by 0.4 eV per atom on average, and a compound carries its elements' errors in proportion.", "The states at the Fermi level are averaged over about 0.1 eV.", "A label such as Ba1 counts that element's sites, in the structure's order.", "The formation energy is relative to bcc Ba and fcc Au.", "r²SCAN can give a metal moments that are too large, or that the real one lacks, and can choose the wrong order."], "caution": "Some of these results are doubtful; see the notes after them.", "values": {"formation_energy_eV_per_atom": -0.428, "energy_above_hull_meV_per_atom": 8, "cohesive_energy_eV_per_atom": 2.81, "band_gap_eV": 0.0, "states_at_fermi_level_per_eV_per_atom": 0.87, "unenhanced_sommerfeld_coefficient_mJ_per_K2_per_mol_of_atoms": 2.04, "density_g_per_cm3": 5.22, "volume_Å3_per_atom": 48.47, "magnetic_order": "ferromagnetic", "kind_of_order_is_decided_in_this_method": false, "net_moment_μB_per_formula_unit": 0.44, "formation_energy_with_spin_orbit_eV_per_atom": -0.428, "band_gap_with_spin_orbit_eV": 0.0, "states_at_fermi_level_with_spin_orbit_per_eV_per_atom": 0.86, "dimensions_of_bonding": 3, "is_polar": false, "nearest_neighbours_Å": {"Ba–Au": 3.32}, "neighbours": {"Ba1": "2 Au at 3.32 and 3.38 Å (146° apart) and 6 Ba (2 at 4.33, 2 at 4.36 and 2 at 4.42 Å)", "Ba2": "2 Au at 3.34 and 3.36 Å (99° apart) and 6 Ba at 4.19 to 4.36 Å [1 more Au at 4.34 Å]", "Au": "6 Ba at 3.32 to 3.38 Å [trigonal prism]"}, "lowest_mixture_of_other_formulas": [{"formula": "Ba4Au", "space_group": "I4/mmm", "share_of_atoms": 0.625, "formation_energy_eV_per_atom": -0.343, "structure_is_from": "our own calculations"}, {"formula": "Ba2Au", "space_group": "Fd-3m", "share_of_atoms": 0.375, "formation_energy_eV_per_atom": -0.562, "structure_is_from": "Alexandria"}], "energy_above_that_mixture_meV_per_atom": -3}, "structure": {"cell": {"a": 8.429, "b": 11.959, "c": 7.693}, "sites": [["Ba", "4c", 0.0352, 0.25, 0.1626], ["Ba", "8d", 0.1573, 0.0746, 0.6881], ["Au", "4c", 0.3712, 0.25, 0.9369]], "relaxed_in": "r²SCAN", "before_relaxation": {"source": "a calculated one from the Alexandria database", "space_group": "Pnma", "cell": {"a": 8.606, "b": 11.706, "c": 7.669}, "sites": [["Ba", "4c", 0.0436, 0.25, 0.1587], ["Ba", "8d", 0.1745, 0.0724, 0.6735], ["Au", "4c", 0.3801, 0.25, 0.9384]]}}, "notes_on_the_results": {"notes": ["A rougher run with slight opposed spins ended close enough in energy to parallel spins that those may not be the lowest, so the kind of order isn't decided.", "In a separate calculation of its elastic constants at 0 K, a strain lowered the structure's energy, so it came out mechanically unstable. These values are for it undistorted.", "The crystal lies 8 meV per atom above another structure of this formula, one from our own calculations in space group P6_322. That structure has a formation energy of −0.436 eV per atom and 53.5 Å³ per atom, and is listed with 8 atoms in its primitive cell. On its own mesh of k-points, that structure's gap is zero in r²SCAN."]}, "run_times": {"relaxation_and_ground_state": ["The learned potential PET-MAD, first guess at the structure, which DFT may not use (16 atoms): 17 s on 4 vCPUs (AMD EPYC).", "r²SCAN single point, 2 runs (16 atoms): 25 s (54 k-points, light settings) and 85 s (18 k-points, spin-polarised) on 4 vCPUs (AMD EPYC).", "r²SCAN single point, 7 runs (16 atoms, 54 k-points, spin-polarised, light settings): 19 to 82 s each on 16 vCPUs (AMD EPYC), summing to 5.0 min.", "r²SCAN relaxation, 4 runs (16 atoms): from 20 s (120 k-points, 2 steps) to 3.6 min (72 k-points, spin-polarised, 8 steps) on 16 vCPUs (AMD EPYC), summing to 5.4 min.", "r²SCAN single point with band energies (16 atoms, 120 k-points, bands at 94 k-points, spin-polarised): 1.8 min on 16 vCPUs (AMD EPYC).", "r²SCAN single point with density of states (16 atoms, 24 k-points, 192-point k-mesh for the density of states, spin-polarised): 43 s on 16 vCPUs (AMD EPYC).", "r²SCAN+SOC single point with density of states (16 atoms, 24 k-points, 192-point k-mesh for the density of states): 2.0 min on 16 vCPUs (AMD EPYC).", "Together these used 4.1 vCPU-hours."]}}